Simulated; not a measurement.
{"formula": "PbSiO3", "space_group": "P2/c", "property": "relaxed structure and ground state", "method": {"name": "r²SCAN+D3", "program": "dft", "in_general": "The crystal is relaxed with density functional theory in a plane-wave PAW code, using r²SCAN+D3, with spin. That is r²SCAN, a meta-GGA functional, with the D3(BJ) correction for dispersion forces. DFT starts from a learned potential's guess (PET-MAD or PET-OMat) where that lies near the starting structure, and from the starting structure too where the guess goes far. A few collinear magnetic orders are tried wherever a moment survives, and the relaxation keeps the starting symmetry unless such an order lowers it. All this is at 0 K, for perfectly ordered crystals, without zero-point energy, spin–orbit coupling or a Hubbard U. D3 adds an attraction between pairs of atoms, whose strength goes by their elements and their numbers of neighbours. It is used with Becke–Johnson damping and without its three-body term. D4 has one, but its pair terms differ too, since they depend on charges and have other fitted numbers. In the binding between layers, chains or molecules, that difference outweighed the triples in about half of 38 crystals that we compared. For some elements the pairs' strength can change abruptly with the number of neighbours, which put steps of up to 75 meV per atom in the energies of their measured crystals as we scaled the cells. Such steps turned up with Cr, Mn, Fe, Co, Ni, Ge, Mo, Tc, Ru, Pd, In, Sn, W, Re, Tl and Pb, though seldom with some of them.", "caveats": ["Spin–orbit coupling, which is left out, may narrow this gap. In our tests on 186 insulators with lead, pooled over methods from PBE and r²SCAN to hybrids and G₀W₀, it took 0.3 eV off the gap in the median, and up to 1.4."]}, "notes": ["The dispersion term of r²SCAN+D3 can change abruptly with an atom's number of neighbours. As we scaled measured crystals' cells, this put steps of up to 6 meV per atom in the energies of some with Pb. We didn't check this crystal or its elements' references for such a step. One could make its cell and energy wrong."], "structure": {"cell": {"a": 11.17, "b": 7.014, "c": 12.928, "beta": 119.66}, "sites": [["Pb", "4g", 0.127, 0.435, 0.1726], ["Pb", "4g", 0.198, 0.1968, 0.9021], ["Pb", "4g", 0.4397, 0.1155, 0.3486], ["Si", "4g", 0.1381, 0.0944, 0.6096], ["Si", "4g", 0.25, 0.319, 0.4631], ["Si", "4g", 0.4629, 0.3749, 0.8458], ["O", "2a", 0, 0, 0], ["O", "2f", 0.5, 0.7268, 0.25], ["O", "4g", 0.0982, 0.2149, 0.6961], ["O", "4g", 0.1395, 0.4518, 0.3555], ["O", "4g", 0.1849, 0.2632, 0.5482], ["O", "4g", 0.2465, 0.0749, 0.1704], ["O", "4g", 0.2856, 0.1284, 0.4146], ["O", "4g", 0.3623, 0.445, 0.2881], ["O", "4g", 0.3878, 0.448, 0.544], ["O", "4g", 0.3996, 0.2106, 0.892]], "relaxed_in": "r²SCAN+D3", "starting_structure": "a measured one from the Crystallography Open Database", "before_relaxation": {"space_group": "P2/c", "cell": {"a": 11.23, "b": 7.08, "c": 12.951, "beta": 119.57}, "sites": [["Pb", "4g", 0.1292, 0.4333, 0.1739], ["Pb", "4g", 0.199, 0.1959, 0.9001], ["Pb", "4g", 0.4373, 0.1143, 0.3469], ["Si", "4g", 0.1378, 0.093, 0.6086], ["Si", "4g", 0.2494, 0.3176, 0.4616], ["Si", "4g", 0.4641, 0.3746, 0.8461], ["O", "2a", 0, 0, 0], ["O", "2f", 0.5, 0.7249, 0.25], ["O", "4g", 0.1005, 0.2065, 0.6964], ["O", "4g", 0.1399, 0.4503, 0.3538], ["O", "4g", 0.1842, 0.2542, 0.5424], ["O", "4g", 0.2501, 0.0735, 0.171], ["O", "4g", 0.289, 0.1272, 0.4159], ["O", "4g", 0.3626, 0.4442, 0.2868], ["O", "4g", 0.3838, 0.4403, 0.5419], ["O", "4g", 0.3999, 0.2125, 0.8929]]}}, "values": {"volume_Å3_per_atom": 14.67, "density_g_per_cm3": 6.41, "formation_energy_eV_per_atom": -2.394, "band_gap_eV": 3.49, "least_direct_gap_eV": 3.52, "magnetic_order": "none"}, "measured": ["Measured at an unlisted temperature: a = 11.230 Å, b = 7.080 Å, c = 12.951 Å and β = 119.57° (Boucher and Peacor, Zeitschrift für Kristallographie 126, 98, 1968; COD 9008141). The relaxed volume is 1.7% smaller. In the measured cell, the relaxed fractional coordinates put every atom within 0.10 Å of its measured place."], "notes_on_the_results": {"notes": ["Relaxed PbSiO₃: space group P2/c, 60 atoms in the primitive cell, 14.67 Å³ per atom, 6.41 g/cm³", "Neighbours: Pb1 has 6 O (3 at 2.29 to 2.51 and 3 at 2.82 to 2.92 Å) [2 more O at 3.45 to 3.47 Å]. Pb2 and Pb3 have 5 O (4 at 2.26 to 2.54 and 1 at 2.90 to 2.99 Å) [1 more O at 3.20 to 3.22 Å]. Si1, Si2 and Si3 have 4 O at 1.60 to 1.65 Å [SiO₄ tetrahedron, angles 103 to 116°]. O1 has 2 Si at 1.63 Å (180° apart). O2 and O9 have 2 Si at 1.64 to 1.65 Å (127 to 129° apart). O3 and O10 have 1 Si at 1.61 to 1.63 Å and 3 Pb (2 at 2.32 to 2.51 and 1 at 2.90 to 2.99 Å). O4 has 1 Si at 1.62 Å and 3 Pb (1 at 2.30, 1 at 2.54 and 1 at 2.82 Å). O5 has 2 Si at 1.64 and 1.65 Å (148° apart) and 1 Pb at 2.92 Å. O6 has 1 Si at 1.60 Å and 2 Pb at 2.26 and 2.86 Å. O7 and O8 have 1 Si at 1.61 Å and 2 Pb at 2.27 to 2.46 Å. The shortest Si–Si distance is 2.95 Å, Pb–Si 3.40 Å and Pb–Pb 3.42 Å.", "Formation energy: −2.394 eV per atom, from fcc Pb (space group Fm-3m), Si (space group Fd-3m) and O₂ molecules.", "Magnetism: no moments survive from a start with parallel spins.", "Band gap (r²SCAN+D3): 3.49 eV, indirect, from the zone-boundary point k = (0.5, 0.5, 0) to the zone-boundary point k = (0, 0.5, 0). The least direct gap is 3.52 eV, at the zone-boundary point k = (0, 0.5, 0). Spin–orbit coupling, which is left out, may narrow this gap. In our tests on 186 insulators with lead, pooled over methods from PBE and r²SCAN to hybrids and G₀W₀, it took 0.3 eV off the gap in the median, and up to 1.4. Here k is in the reciprocal axes of the conventional cell."]}, "run_times": {"this_calculation": ["The learned potential PET-MAD, first guess at the structure, which DFT may not use (60 atoms): 14 s on 4 vCPUs (Intel Xeon).", "r²SCAN+D3 single point, 2 runs (60 atoms): 38 s (12 k-points, spin-polarised) and 2.2 min (48 k-points) on 16 vCPUs (Intel Xeon).", "r²SCAN+D3 relaxation (60 atoms, 12 k-points, 7 steps): 26 s on 16 vCPUs (Intel Xeon).", "r²SCAN+D3 single point with band energies, 3 runs (60 atoms, 12 k-points): from 16 s (bands at 11 k-points) to 2.2 min (bands at 48 k-points) on 16 vCPUs (Intel Xeon), summing to 3.8 min.", "s-dftd3, D3 dispersion energies at several volumes (60 atoms): 1 s on 4 vCPUs (AMD EPYC).", "Together these used 1.9 vCPU-hours."]}}